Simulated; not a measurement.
{"defect": "F in place of N", "place": "in the electrode's outer plane at interface 1", "stack": "amorphous HfO₂ and amorphous SiO₂ between TiN(001) electrodes with 1.7 more O per nm²", "series": ["The electrode's outermost N site at interface 1, in a stack of amorphous HfO₂ and amorphous SiO₂ between TiN(001) electrodes with 1.7 more O per nm², by what takes it", "F in place of N, in a stack of amorphous HfO₂ and amorphous SiO₂ between TiN(001) electrodes with 1.7 more O per nm², by its depth"], "model": "The clean cell has 311 atoms and an area of 116 Å², with sides of 10.8 and 10.8 Å. It repeats the electrode and the oxide with no vacuum, so it's a shorted capacitor with two interfaces, whose outer planes of metal are 23.0 Å apart. The amorphous HfO₂ lies at interface 1 and reaches 12.2 Å from it, and the amorphous SiO₂ at interface 2. The electrode is 5 atomic planes of rock-salt TiN(001). It has r²SCAN's lattice. The oxide has 2 O atoms beyond its formula for each interface. So thin a glass lies partly in layers along the electrodes. The clean stack has fields of its own, which a charged defect feels: its bands fall towards the boundary between the oxides from both sides, by about 1.2 eV through the SiO₂. The learned potential PET-MAD melted the oxide and cooled it over 19 ps to its bulk's density, with springs that kept the electrode whole, the silica fully bonded and the layers from mixing. r²SCAN took the lowest of 3 such stacks, tried 56 local disturbances on it (none of the last round lowered it by over 0.06 eV), and relaxed its atoms and period. It is one model, and a real interface has many structures. A barrier comes from a straight line through the oxide's inner potentials, extended towards the metal, though in a glass they can bend. ", "method": "Plane-wave PAW DFT, with waves that fade out about a cutoff of 510 eV and end at 561, a shifted 2×2×1 k-mesh and 0.2 eV of Gaussian smearing, extrapolated to none. The meta-GGA r²SCAN relaxed all the atoms. The screened hybrid HSE06, the meta-GGA LAK and the GGA PBEsol are single points on its structures. Each functional's last run had a search for lower electronic states, and a free spin unless a note says otherwise. A hybrid gives the oxide the widest gap of these, and is the least suited to the metal. The learned potential PET-MAD relaxed 11 starts at this site. r²SCAN relaxed 1 of the resulting forms. Before r²SCAN's lowest form was chosen, another learned potential relaxed 64 distortions of the best so far, which gave no new form to try. The lattice is the clean stack's. Every formation energy includes r²SCAN's step to a 4×4×1 mesh, which is +0.02 eV. The oxide's band edges are its bulk's in the same functional, lined up by the potential at its inner atoms. A glass's lie in the tails of its bands. The cell is neutral, so any charge on the defect comes from the electrodes, whose Fermi level sets it. Every value is for this cell's 8.6 × 10¹³ defects per cm², with no correction to a lone defect. Inside the oxide that density favours smaller charges, lowers a positive defect's levels and raises a negative one's. No value has vibrations or temperature.", "known_errors": "Against 10 measured barriers for electrons, in stacks with stoichiometric interfaces, HSE06 was 1.34 eV off on average (42% of their size), mostly too low. That failed our check, as it did no better between like cases than predicting no change. Against 8 measured barriers for electrons, in stacks with oxidised interfaces, HSE06 was 0.80 eV off on average (25% of their size), mostly too low. That failed our check, as it did no better between like cases than predicting no change. A defect's shift of the barrier had the measured sign in 9 of 9 cases in HSE06, as a median over sites, though 7 of those medians were under 0.1 eV. No formation energy or size of a shift was checked. Where this model's barriers differ from a real gate's, a defect inside the oxide can take another charge there, and its energy differs by about its charge times that. In r²SCAN, doubling the cell's area (at one k-point) lowered the formation energies of charged defects inside the oxide by 0.07 to 0.21 eV in HfO₂ (four cases, averaging 3.5% of their mean size) and by 0.4 to 0.5 eV in SiO₂ (three, 23%). It moved two in amorphous Al₂O₃ by −0.1 and +0.7 eV, the second of which had rebuilt the small cell's glass, and two at an interface by up to 0.06 eV. A harder search, from other random starts, agreed within 0.02 eV in 22 of 23 sampled cases, and lowered one O vacancy in a glass by 1.4 eV (23%). Both used only PET-MAD. Further starts from another learned potential lowered 5 of 50 cases by over 0.1 eV, by a median of 0.4 eV (19%) and up to 4.8, and the method says whether this case had those. No search annealed, so a lower form can still be missed, above all in a glass.", "conventions": "A formation energy exchanges atoms with F₂ molecules and N₂ molecules. Edges and peaks count from the Fermi level, and the near atoms' places from the defect, with z rising through the oxide from interface 1 to 2. The barrier runs from the Fermi level to the oxide's conduction edge. The bands' shift fades towards a far electrode because the two are shorted. The barrier's shift follows that of the bands back to the nearer interface, and a positive one raises the electrode's effective work function.", "the_site_in_the_clean_stack_in_r²SCAN": [{"atom": "N120", "bonds_angstrom": ["Ti 2.06", "Ti 2.08", "Ti 2.09", "Ti 2.10", "Ti 2.12"], "bader_charge": -1.68}], "formation_energy_eV": {"HSE06": -1.8, "LAK": -1.84, "r²SCAN": -1.82, "PBEsol": -1.74}, "shift_of_that_barrier_eV": {"HSE06": -0.09, "LAK": -0.1, "r²SCAN": -0.09, "PBEsol": -0.08}, "agreement_of_the_functionals": {"formation_energy": "the same sign in all, with a spread of 0.10 eV, or 6% of its mean size", "shift_of_the_barrier": "the same sign in all, with a spread of 0.02 eV, or 22% of its mean size"}, "relaxed_structure": {"r²SCAN": {"bonds_angstrom": {"F312": {"Ti100": 2.24, "Ti123": 2.27, "Ti124": 2.28, "Ti128": 2.34, "Ti110": 2.35}}, "largest_move_of_a_host_atom_angstrom": {"within 5 Å": 0.24, "beyond": 0.03}, "near_atoms_angstrom": {"F312": [0.0, 0.0, 0.0], "Ti100": [-0.04, -0.02, -2.24], "Ti123": [2.23, 0.39, 0.02], "Ti124": [-0.53, 2.22, 0.0], "Ti128": [-2.3, -0.38, 0.11], "Ti110": [0.46, -2.3, 0.04], "O309": [-1.74, -0.48, 2.11], "O165": [-0.41, 2.06, 2.02], "N89": [2.01, 0.41, -2.06], "N112": [1.6, 2.46, 0.12], "N80": [0.37, -2.08, -2.04], "N98": [-2.1, -0.42, -2.02], "N90": [-0.46, 2.06, -2.06], "N105": [2.44, -1.65, -0.01], "O219": [2.09, 0.47, 2.03], "N108": [-1.67, -2.49, 0.1], "N121": [-2.55, 1.64, 0.03]}}}, "electrons": {"HSE06": {"oxide_edges_nearest_the_defect_in_the_clean_stack_eV": {"valence": -4.18}, "bader_charges": {"F312": -0.88, "Ti100": 1.84, "Ti123": 1.95, "Ti124": 1.96, "Ti128": 1.99, "Ti110": 1.99}, "their_changes_from_the_clean_stack": {"Ti100": -0.03, "Ti123": -0.06, "Ti124": -0.03, "Ti128": -0.03, "Ti110": -0.02}, "spin_on_the_near_atoms_muB": 0.0, "shift_of_the_oxide's_bands_eV_by_distance_from_that_interface": {"5 Å": -0.08, "8 Å": -0.08, "11 Å": -0.09, "15 Å": -0.07, "18 Å": -0.04}}, "LAK": {"oxide_edges_nearest_the_defect_in_the_clean_stack_eV": {"valence": -3.49}, "bader_charges": {"F312": -0.87, "Ti100": 1.86, "Ti123": 1.96, "Ti124": 1.97, "Ti128": 2.0, "Ti110": 1.99}, "their_changes_from_the_clean_stack": {"Ti100": -0.04, "Ti123": -0.06, "Ti124": -0.03, "Ti128": -0.03, "Ti110": -0.02}, "spin_on_the_near_atoms_muB": 0.0, "shift_of_the_oxide's_bands_eV_by_distance_from_that_interface": {"5 Å": -0.09, "8 Å": -0.09, "11 Å": -0.09, "15 Å": -0.07, "18 Å": -0.04}}, "r²SCAN": {"oxide_edges_nearest_the_defect_in_the_clean_stack_eV": {"valence": -3.34}, "bader_charges": {"F312": -0.86, "Ti100": 1.8, "Ti123": 1.9, "Ti124": 1.91, "Ti128": 1.94, "Ti110": 1.93}, "their_changes_from_the_clean_stack": {"Ti100": -0.03, "Ti123": -0.06, "Ti124": -0.03, "Ti128": -0.03, "Ti110": -0.02}, "spin_on_the_near_atoms_muB": 0.0, "shift_of_the_oxide's_bands_eV_by_distance_from_that_interface": {"5 Å": -0.08, "8 Å": -0.08, "11 Å": -0.09, "15 Å": -0.07, "18 Å": -0.04}}, "PBEsol": {"oxide_edges_nearest_the_defect_in_the_clean_stack_eV": {"valence": -2.91}, "bader_charges": {"F312": -0.84, "Ti100": 1.7, "Ti123": 1.8, "Ti124": 1.81, "Ti128": 1.84, "Ti110": 1.83}, "their_changes_from_the_clean_stack": {"Ti100": -0.03, "Ti123": -0.05, "Ti124": -0.02, "Ti128": -0.02, "Ti110": -0.02}, "spin_on_the_near_atoms_muB": 0.0, "shift_of_the_oxide's_bands_eV_by_distance_from_that_interface": {"5 Å": -0.08, "8 Å": -0.08, "11 Å": -0.08, "15 Å": -0.06, "18 Å": -0.04}}}, "run_times": ["search of the defect's forms with the learned potential PET-MAD (311 atoms): 217 s on 16 vCPUs (AMD EPYC).", "relaxation with r²SCAN, 2 runs (311 atoms): 142 to 593 s each on 16 vCPUs (AMD EPYC, Intel Xeon).", "single point with r²SCAN, 4 runs (311 atoms): 472 to 2,784 s each on 32 vCPUs (AMD EPYC, AMD EPYC 9755).", "relaxations with a learned potential, and not DFT (311 atoms): 11 s on one shared H100.", "single point with HSE06, 2 runs (311 atoms): 339 to 490 s each on one H100.", "run in the DFT code that needed a larger machine (311 atoms): 1,775 s on 60 vCPUs (AMD EPYC).", "single point with LAK, 2 runs (311 atoms): 738 to 2,387 s each on 32 vCPUs (AMD EPYC, AMD EPYC 9755).", "single point with PBEsol, 2 runs (311 atoms): 500 to 1,780 s each on 32 vCPUs (AMD EPYC, AMD EPYC 9755)."]}